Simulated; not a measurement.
{"formula": "Ag2CuPtO4", "space_group": "P2/m", "property": "altermagnetism and spin splitting", "method": {"name": "r²SCAN+U (U = 3 eV on Cu)", "program": "dft", "known_error": "Its classing of a given order agreed with a second analysis for all 137 antiferromagnets in our tests, so it is as sure as the calculated order and structure."}, "notes": ["The values leave out spin–orbit coupling.", "The remaining notes are on the crystal's structure and ground state.", "In our tests on ten oxides and oxychlorides of divalent Cu, the gap in r²SCAN with a U missed measured ones by 0.4 eV on average, and was from 1.0 too narrow to 0.4 too wide.", "r²SCAN+U can choose the wrong magnetic order, or give one to a crystal that really has none.", "Where Cu is beyond divalent, the gap and the moments can be false: r²SCAN with a U gave both to LaCuO₃, whose films are paramagnetic metals (Wang et al., arXiv:2504.07369, 2025)."], "values": {"is_altermagnet": false, "largest_spin_moment_within_a_sphere_μB": 0.61}, "structure": {"cell": {"a": 6.351, "b": 3.001, "c": 6.287, "beta": 118.78}, "sites": [["Ag", "1a", 0, 0, 0], ["Ag", "1d", 0.5, 0, 0], ["Cu", "1c", 0, 0, 0.5], ["Pt", "1h", 0.5, 0.5, 0.5], ["O", "2m", 0.3623, 0, 0.2605], ["O", "2n", 0.2186, 0.5, 0.5628]], "relaxed_in": "r²SCAN+U (U = 3 eV on Cu)", "starting_structure": "a calculated one, made by putting other elements into a structure from the Materials Project or the Crystallography Open Database and relaxing it with the learned potential PET-OMat"}, "ground_state": {"method": "r²SCAN+U", "program": "dft", "energy_above_hull_meV_per_atom": 0, "magnetic_order": "antiferromagnetic"}, "notes_on_the_results": {"notes": ["In the calculated order, spins are opposed in all of the Cu–Cu pairs at 3.00 Å. The real crystal's pattern can be another.", "It isn't an altermagnet, since a translation takes one spin's atoms to the other's, which makes the two spins' bands the same at every k-point. None of the orders that were searched is one."]}}